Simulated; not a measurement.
{"material": "amorphous Ba₀.₇Sr₀.₃O₁ on GaN", "family": "amorphous insulators on GaN and silicon carbide", "design": {"channel": "GaN", "host": "Ba", "guest": "Sr", "share": 0.3, "nitrogen": 0}, "what": "one periodic stack of amorphous Ba₀.₇Sr₀.₃O₁ and GaN(0001), with two interfaces", "formula": "Ba35Ga120Sr15H18N120O59", "method": "Quenched from the melt with the learned potential PET-MAD, and partly relaxed in r²SCAN with the channel's inner planes held. The barriers use this stack's line-up, HSE06 edges for the channel, and dielectric-dependent PBE0 edges for the vibrating glass. The channel is two mirrored halves, whose backs are capped with hydrogen and face each other across a gap.", "check_against_measurements": {"summary": "Barriers for holes were compared with 18 photoemission values from three groups, mostly of simple oxides on GaN. A change of insulator within one group's values was 0.63 eV off, against 1.03 eV for predicting no change, but among the metal oxides alone it was hardly better than predicting no change. Barriers for electrons failed the same check (1.6 eV off, no better than no change), and oxynitrides, the interface's own dipole and the other properties are unchecked.", "properties": {"barrier for holes": {"bar": "missed, with an error in a change of 0.63 eV, where 0.5 was allowed and predicting no change gives 1.03", "least_change_taken_as_resolved": "0.65 eV"}}, "failed": {"barrier for electrons": "an error in a change of 1.63 eV, against a bar of 0.50 and 1.60 for predicting no change"}}, "known_limit": "Against 12 measured cases on GaN and SiC, ten of this method's conduction edges were within about 0.8 eV, as often high as low. MgO's was about 3 eV too low, and that of an oxide of Al and Ti 1.5 eV too high. So a change in the barrier for electrons between insulators was no better than predicting none.", "caveats": ["By our own rule, a cell is partly crystallised if its cations' strongest Bragg peak is over half a perfect crystal's. Glassy ones have 0.15 to 0.4 of it, and some lie between.", "The hybrid's gaps of these glasses can miss those of real films by about 2 eV either way. Silica's is 9.9 eV against a measured 8.9 (Afanas'ev and Stesmans, 2000), and MgO's barriers on GaN are 2.3 eV for holes and 0.1 for electrons, against a measured 1.2 and 2.8 (Supardan and colleagues, 2019)."], "quench_ps": 13.8, "partly_crystallised": false, "strongest_bragg_peak_of_the_cations": 0.314, "barriers_ev": {"electrons": 0.461, "holes": 0.01}, "r2scan_gap_at_one_k_point_ev": 1.585, "largest_force_left_ev_angstrom": 0.149, "structure_from_learned_potential": {"lattice_angstrom": [[9.567, 5.524, 0.0], [-9.567, 5.524, 0.0], [0.0, 0.0, 56.357]], "sites_fractional": [["Ga", 0.998, 0.4983, 0.4991], ["Ga", 0.1721, 0.8594, 0.4968], ["Ga", 0.0105, 0.0169, 0.4963], ["Ga", 0.1545, 0.3219, 0.495], ["Ga", 0.3304, 0.6765, 0.5009], ["Ga", 0.3223, 0.1477, 0.496], ["Ga", 0.4914, 0.4904, 0.5014], ["Ga", 0.6696, 0.8291, 0.5008], ["Ga", 0.515, 0.013, 0.4999], ["Ga", 0.668, 0.3313, 0.4916], ["Ga", 0.8386, 0.6708, 0.5004], ["Ga", 0.8586, 0.1692, 0.4953], ["N", 0.1619, 0.6768, 0.4887], ["N", 0.3492, 0.0005, 0.4845], ["N", 0.1758, 0.1718, 0.4835], ["N", 0.3268, 0.5, 0.4892], ["N", 0.5049, 0.8374, 0.4889], ["N", 0.4946, 0.3239, 0.4877], ["N", 0.6623, 0.6578, 0.4887], ["N", 0.8313, 0.9923, 0.4857], ["N", 0.6852, 0.1715, 0.4864], ["N", 0.8336, 0.5023, 0.4867], ["N", 0.9978, 0.8406, 0.4864], ["N", 0.004, 0.3434, 0.4838], ["Ga", 0.1666, 0.6681, 0.4529], ["Ga", 0.3356, 0.9994, 0.4508], ["Ga", 0.1673, 0.1669, 0.4498], ["Ga", 0.3332, 0.5012, 0.4529], ["Ga", 0.501, 0.8339, 0.4533], ["Ga", 0.4974, 0.333, 0.4516], ["Ga", 0.6663, 0.6657, 0.4533], ["Ga", 0.8319, 0.9973, 0.4513], ["Ga", 0.6681, 0.1648, 0.4511], ["Ga", 0.8359, 0.5028, 0.4515], ["Ga", 0.9991, 0.8335, 0.4518], ["Ga", 0.0001, 0.3351, 0.4502], ["N", 0.0, 0.5, 0.4404], ["N", 0.1667, 0.8333, 0.4404], ["N", 0.0, 0.0, 0.4404], ["N", 0.1667, 0.3333, 0.4404], ["N", 0.3333, 0.6667, 0.4404], ["N", 0.3333, 0.1667, 0.4404], ["N", 0.5, 0.5, 0.4404], ["N", 0.6667, 0.8333, 0.4404], ["N", 0.5, 0.0, 0.4404], ["N", 0.6667, 0.3333, 0.4404], ["N", 0.8333, 0.6667, 0.4404], ["N", 0.8333, 0.1667, 0.4404], ["Ga", 0.0, 0.5, 0.4057], ["Ga", 0.1667, 0.8333, 0.4057], ["Ga", 0.0, 0.0, 0.4057], ["Ga", 0.1667, 0.3333, 0.4057], ["Ga", 0.3333, 0.6667, 0.4057], ["Ga", 0.3333, 0.1667, 0.4057], ["Ga", 0.5, 0.5, 0.4057], ["Ga", 0.6667, 0.8333, 0.4057], ["Ga", 0.5, 0.0, 0.4057], ["Ga", 0.6667, 0.3333, 0.4057], ["Ga", 0.8333, 0.6667, 0.4057], ["Ga", 0.8333, 0.1667, 0.4057], ["N", 0.1667, 0.6667, 0.3943], ["N", 0.3333, 1.0, 0.3943], ["N", 0.1667, 0.1667, 0.3943], ["N", 0.3333, 0.5, 0.3943], ["N", 0.5, 0.8333, 0.3943], ["N", 0.5, 0.3333, 0.3943], ["N", 0.6667, 0.6667, 0.3943], ["N", 0.8333, 1.0, 0.3943], ["N", 0.6667, 0.1667, 0.3943], ["N", 0.8333, 0.5, 0.3943], ["N", 0.0, 0.8333, 0.3943], ["N", 1.0, 0.3333, 0.3943], ["Ga", 0.1667, 0.6667, 0.3596], ["Ga", 0.3333, 1.0, 0.3596], ["Ga", 0.1667, 0.1667, 0.3596], ["Ga", 0.3333, 0.5, 0.3596], ["Ga", 0.5, 0.8333, 0.3596], ["Ga", 0.5, 0.3333, 0.3596], ["Ga", 0.6667, 0.6667, 0.3596], ["Ga", 0.8333, 1.0, 0.3596], ["Ga", 0.6667, 0.1667, 0.3596], ["Ga", 0.8333, 0.5, 0.3596], ["Ga", 0.0, 0.8333, 0.3596], ["Ga", 1.0, 0.3333, 0.3596], ["N", 0.0, 0.5, 0.3482], ["N", 0.1667, 0.8333, 0.3482], ["N", 0.0, 0.0, 0.3482], ["N", 0.1667, 0.3333, 0.3482], ["N", 0.3333, 0.6667, 0.3482], ["N", 0.3333, 0.1667, 0.3482], ["N", 0.5, 0.5, 0.3482], ["N", 0.6667, 0.8333, 0.3482], ["N", 0.5, 0.0, 0.3482], ["N", 0.6667, 0.3333, 0.3482], ["N", 0.8333, 0.6667, 0.3482], ["N", 0.8333, 0.1667, 0.3482], ["Ga", 0.0, 0.5, 0.3135], ["Ga", 0.1667, 0.8333, 0.3135], ["Ga", 0.0, 0.0, 0.3135], ["Ga", 0.1667, 0.3333, 0.3135], ["Ga", 0.3333, 0.6667, 0.3135], ["Ga", 0.3333, 0.1667, 0.3135], ["Ga", 0.5, 0.5, 0.3135], ["Ga", 0.6667, 0.8333, 0.3135], ["Ga", 0.5, 0.0, 0.3135], ["Ga", 0.6667, 0.3333, 0.3135], ["Ga", 0.8333, 0.6667, 0.3135], ["Ga", 0.8333, 0.1667, 0.3135], ["N", 0.1667, 0.6667, 0.3022], ["N", 0.3333, 1.0, 0.3022], ["N", 0.1667, 0.1667, 0.3022], ["N", 0.3333, 0.5, 0.3022], ["N", 0.5, 0.8333, 0.3022], ["N", 0.5, 0.3333, 0.3022], ["N", 0.6667, 0.6667, 0.3022], ["N", 0.8333, 1.0, 0.3022], ["N", 0.6667, 0.1667, 0.3022], ["N", 0.8333, 0.5, 0.3022], ["N", 0.0, 0.8333, 0.3022], ["N", 1.0, 0.3333, 0.3022], ["H", 0.3333, 1.0, 0.2841], ["H", 0.1667, 0.1667, 0.2841], ["H", 0.3333, 0.5, 0.2841], ["H", 0.5, 0.8333, 0.2841], ["H", 0.6667, 0.6667, 0.2841], ["H", 0.6667, 0.1667, 0.2841], ["H", 0.8333, 0.5, 0.2841], ["H", 0.0, 0.8333, 0.2841], ["H", 1.0, 0.3333, 0.2841], ["Ga", 0.0039, 0.4977, 0.9971], ["Ga", 0.1562, 0.8248, 0.9979], ["Ga", 0.0013, 0.0006, 0.9989], ["Ga", 0.1722, 0.3348, 0.0085], ["Ga", 0.3381, 0.6676, 0.9979], ["Ga", 0.3329, 0.1813, 0.999], ["Ga", 0.515, 0.493, 0.0024], ["Ga", 0.6706, 0.8302, 0.9989], ["Ga", 0.4975, 0.0069, 0.9977], ["Ga", 0.67, 0.3497, 0.0038], ["Ga", 0.8163, 0.649, 0.0018], ["Ga", 0.8308, 0.1613, 0.9982], ["N", 0.1694, 0.6639, 0.0101], ["N", 0.3253, 0.0019, 0.009], ["N", 0.1642, 0.1639, 0.013], ["N", 0.3442, 0.5016, 0.011], ["N", 0.5033, 0.8389, 0.0093], ["N", 0.4977, 0.3263, 0.0145], ["N", 0.6634, 0.6676, 0.0136], ["N", 0.8337, 0.999, 0.0108], ["N", 0.6686, 0.1744, 0.0099], ["N", 0.8462, 0.5015, 0.0129], ["N", 0.9887, 0.825, 0.01], ["N", 0.0007, 0.3306, 0.0107], ["Ga", 0.1668, 0.6664, 0.045], ["Ga", 0.3322, 1.0, 0.0446], ["Ga", 0.1663, 0.1633, 0.0473], ["Ga", 0.3375, 0.5038, 0.0468], ["Ga", 0.501, 0.8347, 0.0448], ["Ga", 0.4988, 0.3318, 0.048], ["Ga", 0.667, 0.6682, 0.0473], ["Ga", 0.8335, 0.9997, 0.0455], ["Ga", 0.6665, 0.1665, 0.0455], ["Ga", 0.8362, 0.501, 0.047], ["Ga", 0.999, 0.8324, 0.0453], ["Ga", 0.9966, 0.3331, 0.0463], ["N", 0.0, 0.5, 0.0574], ["N", 0.1667, 0.8333, 0.0574], ["N", 0.0, 0.0, 0.0574], ["N", 0.1667, 0.3333, 0.0574], ["N", 0.3333, 0.6667, 0.0574], ["N", 0.3333, 0.1667, 0.0574], ["N", 0.5, 0.5, 0.0574], ["N", 0.6667, 0.8333, 0.0574], ["N", 0.5, 0.0, 0.0574], ["N", 0.6667, 0.3333, 0.0574], ["N", 0.8333, 0.6667, 0.0574], ["N", 0.8333, 0.1667, 0.0574], ["Ga", 0.0, 0.5, 0.0922], ["Ga", 0.1667, 0.8333, 0.0922], ["Ga", 0.0, 0.0, 0.0922], ["Ga", 0.1667, 0.3333, 0.0922], ["Ga", 0.3333, 0.6667, 0.0922], ["Ga", 0.3333, 0.1667, 0.0922], ["Ga", 0.5, 0.5, 0.0922], ["Ga", 0.6667, 0.8333, 0.0922], ["Ga", 0.5, 0.0, 0.0922], ["Ga", 0.6667, 0.3333, 0.0922], ["Ga", 0.8333, 0.6667, 0.0922], ["Ga", 0.8333, 0.1667, 0.0922], ["N", 0.1667, 0.6667, 0.1035], ["N", 0.3333, 1.0, 0.1035], ["N", 0.1667, 0.1667, 0.1035], ["N", 0.3333, 0.5, 0.1035], ["N", 0.5, 0.8333, 0.1035], ["N", 0.5, 0.3333, 0.1035], ["N", 0.6667, 0.6667, 0.1035], ["N", 0.8333, 1.0, 0.1035], ["N", 0.6667, 0.1667, 0.1035], ["N", 0.8333, 0.5, 0.1035], ["N", 0.0, 0.8333, 0.1035], ["N", 1.0, 0.3333, 0.1035], ["Ga", 0.1667, 0.6667, 0.1383], ["Ga", 0.3333, 1.0, 0.1383], ["Ga", 0.1667, 0.1667, 0.1383], ["Ga", 0.3333, 0.5, 0.1383], ["Ga", 0.5, 0.8333, 0.1383], ["Ga", 0.5, 0.3333, 0.1383], ["Ga", 0.6667, 0.6667, 0.1383], ["Ga", 0.8333, 1.0, 0.1383], ["Ga", 0.6667, 0.1667, 0.1383], ["Ga", 0.8333, 0.5, 0.1383], ["Ga", 0.0, 0.8333, 0.1383], ["Ga", 1.0, 0.3333, 0.1383], ["N", 0.0, 0.5, 0.1496], ["N", 0.1667, 0.8333, 0.1496], ["N", 0.0, 0.0, 0.1496], ["N", 0.1667, 0.3333, 0.1496], ["N", 0.3333, 0.6667, 0.1496], ["N", 0.3333, 0.1667, 0.1496], ["N", 0.5, 0.5, 0.1496], ["N", 0.6667, 0.8333, 0.1496], ["N", 0.5, 0.0, 0.1496], ["N", 0.6667, 0.3333, 0.1496], ["N", 0.8333, 0.6667, 0.1496], ["N", 0.8333, 0.1667, 0.1496], ["Ga", 0.0, 0.5, 0.1843], ["Ga", 0.1667, 0.8333, 0.1843], ["Ga", 0.0, 0.0, 0.1843], ["Ga", 0.1667, 0.3333, 0.1843], ["Ga", 0.3333, 0.6667, 0.1843], ["Ga", 0.3333, 0.1667, 0.1843], ["Ga", 0.5, 0.5, 0.1843], ["Ga", 0.6667, 0.8333, 0.1843], ["Ga", 0.5, 0.0, 0.1843], ["Ga", 0.6667, 0.3333, 0.1843], ["Ga", 0.8333, 0.6667, 0.1843], ["Ga", 0.8333, 0.1667, 0.1843], ["N", 0.1667, 0.6667, 0.1957], ["N", 0.3333, 1.0, 0.1957], ["N", 0.1667, 0.1667, 0.1957], ["N", 0.3333, 0.5, 0.1957], ["N", 0.5, 0.8333, 0.1957], ["N", 0.5, 0.3333, 0.1957], ["N", 0.6667, 0.6667, 0.1957], ["N", 0.8333, 1.0, 0.1957], ["N", 0.6667, 0.1667, 0.1957], ["N", 0.8333, 0.5, 0.1957], ["N", 0.0, 0.8333, 0.1957], ["N", 1.0, 0.3333, 0.1957], ["H", 0.3333, 1.0, 0.2138], ["H", 0.1667, 0.1667, 0.2138], ["H", 0.3333, 0.5, 0.2138], ["H", 0.5, 0.8333, 0.2138], ["H", 0.6667, 0.6667, 0.2138], ["H", 0.6667, 0.1667, 0.2138], ["H", 0.8333, 0.5, 0.2138], ["H", 0.0, 0.8333, 0.2138], ["H", 1.0, 0.3333, 0.2138], ["Sr", 0.6719, 0.6211, 0.5552], ["Ba", 0.4202, 0.4006, 0.6055], ["Sr", 0.2561, 0.0899, 0.8331], ["O", 0.6713, 0.4986, 0.9796], ["Sr", 0.2668, 0.5506, 0.6784], ["O", 0.3127, 0.6904, 0.533], ["Ba", 0.7071, 0.279, 0.7204], ["O", 0.3059, 0.5225, 0.7679], ["O", 0.8966, 0.7811, 0.5853], ["O", 0.8405, 0.3207, 0.6235], ["Ba", 0.9526, 0.1723, 0.8249], ["O", 0.2497, 0.9143, 0.9138], ["O", 0.2026, 0.014, 0.5209], ["Ba", 0.0385, 0.2818, 0.7625], ["O", 0.7457, 0.0297, 0.8572], ["Sr", 0.6244, 0.9356, 0.9437], ["O", 0.64, 0.2891, 0.678], ["O", 0.3857, 0.9999, 0.5793], ["Sr", 0.1056, 0.12, 0.7151], ["Ba", 0.5917, 0.1629, 0.6071], ["Ba", 0.9388, 0.9922, 0.5556], ["O", 0.3853, 0.1843, 0.6314], ["Ba", 0.109, 0.6286, 0.8431], ["Ba", 0.8833, 0.539, 0.6005], ["Ba", 0.9816, 0.6375, 0.727], ["O", 0.5091, 0.6658, 0.6933], ["O", 0.3641, 0.7425, 0.8606], ["Ba", 0.3268, 0.4241, 0.8082], ["O", 0.2639, 0.8234, 0.6362], ["O", 0.5401, 0.0052, 0.7066], ["O", 0.0562, 0.5805, 0.6865], ["O", 0.1295, 0.8078, 0.9658], ["O", 0.6982, 0.8375, 0.533], ["Ba", 0.3392, 0.5286, 0.8822], ["O", 0.2271, 0.2334, 0.5782], ["O", 0.824, 0.147, 0.9658], ["O", 0.1927, 0.8303, 0.7525], ["Sr", 0.0935, 0.6821, 0.5487], ["Ba", 0.6158, 0.5131, 0.6786], ["Sr", 0.2946, 0.0323, 0.9511], ["O", 0.9299, 0.9879, 0.9078], ["O", 0.3544, 0.3318, 0.8568], ["O", 0.3517, 0.2656, 0.9696], ["Ba", 0.519, 0.8748, 0.5593], ["Ba", 0.9112, 0.8306, 0.9439], ["O", 0.8046, 0.1497, 0.7899], ["Ba", 0.578, 0.3336, 0.8503], ["O", 0.8234, 0.6171, 0.6447], ["Ba", 0.9554, 0.7964, 0.8122], ["Ba", 0.6844, 0.9132, 0.6959], ["Sr", 0.4011, 0.179, 0.5526], ["O", 0.1128, 0.559, 0.5832], ["Sr", 0.3448, 0.0076, 0.7262], ["Sr", 0.2961, 0.6542, 0.6126], ["Ba", 0.4924, 0.5653, 0.9469], ["O", 0.423, 0.0707, 0.8618], ["Ba", 0.7384, 0.3445, 0.7887], ["Ba", 0.6516, 0.9892, 0.7586], ["O", 0.5231, 0.7267, 0.9135], ["Ba", 0.4177, 0.4591, 0.7325], ["O", 0.4836, 0.2243, 0.8115], ["Ba", 0.227, 0.4422, 0.5521], ["Ba", 0.7789, 0.8038, 0.6196], ["O", 0.1535, 0.1632, 0.8018], ["Ba", 0.0822, 0.2717, 0.9517], ["Ba", 0.2005, 0.2048, 0.6569], ["O", 0.5, 0.6582, 0.5889], ["O", 0.8793, 0.6769, 0.5316], ["Sr", 0.7745, 0.2662, 0.5501], ["O", 0.7059, 0.5127, 0.7187], ["O", 0.9607, 0.4667, 0.7586], ["O", 0.8394, 0.5556, 0.8248], ["O", 0.4628, 0.4468, 0.533], ["O", 0.549, 0.1438, 0.7569], ["O", 0.0117, 0.1774, 0.5181], ["Ba", 0.7688, 0.8422, 0.874], ["O", 0.1198, 0.4462, 0.8195], ["O", 0.8637, 0.0783, 0.7313], ["Ba", 0.1962, 0.9714, 0.6059], ["O", 0.2109, 0.0106, 0.6901], ["O", 0.8046, 0.1079, 0.5751], ["O", 0.5021, 0.0352, 0.9655], ["O", 0.5488, 0.0912, 0.5299], ["Ba", 0.9955, 0.237, 0.6077], ["Ba", 0.0738, 0.7868, 0.6636], ["O", 0.9815, 0.4645, 0.9652], ["O", 0.2307, 0.3439, 0.6978], ["Sr", 0.1808, 0.6477, 0.778], ["O", 0.2802, 0.1938, 0.7431], ["O", 0.673, 0.1236, 0.9153], ["O", 0.1333, 0.4015, 0.9123], ["O", 0.6467, 0.3546, 0.5765], ["O", 0.9859, 0.4525, 0.5306], ["O", 0.0441, 0.0315, 0.9674], ["Sr", 0.3208, 0.0933, 0.7775], ["Ba", 0.1728, 0.0476, 0.8877], ["O", 0.0111, 0.9329, 0.8518], ["Ba", 0.886, 0.1893, 0.8934], ["Ba", 0.4402, 0.0577, 0.6665], ["Ba", 0.1732, 0.6517, 0.9373], ["O", 0.206, 0.8359, 0.8138], ["O", 0.3402, 0.6382, 0.9661], ["Sr", 0.8597, 0.4206, 0.6605], ["Sr", 0.4537, 0.9366, 0.892], ["Ba", 0.4906, 0.9489, 0.8324], ["Ba", 0.7199, 0.2853, 0.9493], ["O", 0.6895, 0.7927, 0.9675], ["O", 0.2648, 0.4524, 0.6371], ["O", 0.9854, 0.0282, 0.6336]]}, "structure_after_r2scan": {"lattice_angstrom": [[9.567, 5.524, 0.0], [-9.567, 5.524, 0.0], [0.0, 0.0, 56.357]], "sites_fractional": [["Ga", 0.9939, 0.4946, 0.4986], ["Ga", 0.1694, 0.8557, 0.4966], ["Ga", 0.0152, 0.0162, 0.4978], ["Ga", 0.1532, 0.3212, 0.4958], ["Ga", 0.3276, 0.674, 0.5008], ["Ga", 0.3213, 0.1484, 0.496], ["Ga", 0.4898, 0.4886, 0.5009], ["Ga", 0.6679, 0.8279, 0.5009], ["Ga", 0.5124, 0.0116, 0.4999], ["Ga", 0.6671, 0.3294, 0.4922], ["Ga", 0.8362, 0.6687, 0.5001], ["Ga", 0.8589, 0.1678, 0.4961], ["N", 0.1594, 0.674, 0.4883], ["N", 0.3464, 0.9995, 0.4847], ["N", 0.1747, 0.1725, 0.4835], ["N", 0.3257, 0.4993, 0.489], ["N", 0.5026, 0.8362, 0.4889], ["N", 0.4943, 0.3228, 0.4874], ["N", 0.6606, 0.6569, 0.4884], ["N", 0.833, 0.9912, 0.4863], ["N", 0.6842, 0.1696, 0.4865], ["N", 0.831, 0.5007, 0.4863], ["N", 0.9961, 0.8381, 0.4863], ["N", 0.0031, 0.3408, 0.4838], ["Ga", 0.166, 0.6678, 0.453], ["Ga", 0.3353, 0.9993, 0.4509], ["Ga", 0.1668, 0.1669, 0.4501], ["Ga", 0.3324, 0.5006, 0.4531], ["Ga", 0.5007, 0.8338, 0.4535], ["Ga", 0.4976, 0.3327, 0.4518], ["Ga", 0.666, 0.6656, 0.4534], ["Ga", 0.8324, 0.9972, 0.452], ["Ga", 0.6686, 0.1648, 0.4515], ["Ga", 0.8351, 0.5024, 0.4516], ["Ga", 0.9987, 0.8336, 0.4519], ["Ga", 0.0001, 0.3346, 0.4504], ["N", 0.0, 0.5, 0.4404], ["N", 0.1667, 0.8333, 0.4404], ["N", 0.0, 0.0, 0.4404], ["N", 0.1667, 0.3333, 0.4404], ["N", 0.3333, 0.6667, 0.4404], ["N", 0.3333, 0.1667, 0.4404], ["N", 0.5, 0.5, 0.4404], ["N", 0.6667, 0.8333, 0.4404], ["N", 0.5, 0.0, 0.4404], ["N", 0.6667, 0.3333, 0.4404], ["N", 0.8333, 0.6667, 0.4404], ["N", 0.8333, 0.1667, 0.4404], ["Ga", 0.0, 0.5, 0.4057], ["Ga", 0.1667, 0.8333, 0.4057], ["Ga", 0.0, 0.0, 0.4057], ["Ga", 0.1667, 0.3333, 0.4057], ["Ga", 0.3333, 0.6667, 0.4057], ["Ga", 0.3333, 0.1667, 0.4057], ["Ga", 0.5, 0.5, 0.4057], ["Ga", 0.6667, 0.8333, 0.4057], ["Ga", 0.5, 0.0, 0.4057], ["Ga", 0.6667, 0.3333, 0.4057], ["Ga", 0.8333, 0.6667, 0.4057], ["Ga", 0.8333, 0.1667, 0.4057], ["N", 0.1667, 0.6667, 0.3943], ["N", 0.3333, 1.0, 0.3943], ["N", 0.1667, 0.1667, 0.3943], ["N", 0.3333, 0.5, 0.3943], ["N", 0.5, 0.8333, 0.3943], ["N", 0.5, 0.3333, 0.3943], ["N", 0.6667, 0.6667, 0.3943], ["N", 0.8333, 1.0, 0.3943], ["N", 0.6667, 0.1667, 0.3943], ["N", 0.8333, 0.5, 0.3943], ["N", 0.0, 0.8333, 0.3943], ["N", 1.0, 0.3333, 0.3943], ["Ga", 0.1667, 0.6667, 0.3596], ["Ga", 0.3333, 1.0, 0.3596], ["Ga", 0.1667, 0.1667, 0.3596], ["Ga", 0.3333, 0.5, 0.3596], ["Ga", 0.5, 0.8333, 0.3596], ["Ga", 0.5, 0.3333, 0.3596], ["Ga", 0.6667, 0.6667, 0.3596], ["Ga", 0.8333, 1.0, 0.3596], ["Ga", 0.6667, 0.1667, 0.3596], ["Ga", 0.8333, 0.5, 0.3596], ["Ga", 0.0, 0.8333, 0.3596], ["Ga", 1.0, 0.3333, 0.3596], ["N", 0.0, 0.5, 0.3482], ["N", 0.1667, 0.8333, 0.3482], ["N", 0.0, 0.0, 0.3482], ["N", 0.1667, 0.3333, 0.3482], ["N", 0.3333, 0.6667, 0.3482], ["N", 0.3333, 0.1667, 0.3482], ["N", 0.5, 0.5, 0.3482], ["N", 0.6667, 0.8333, 0.3482], ["N", 0.5, 0.0, 0.3482], ["N", 0.6667, 0.3333, 0.3482], ["N", 0.8333, 0.6667, 0.3482], ["N", 0.8333, 0.1667, 0.3482], ["Ga", 0.0, 0.5, 0.3135], ["Ga", 0.1667, 0.8333, 0.3135], ["Ga", 0.0, 0.0, 0.3135], ["Ga", 0.1667, 0.3333, 0.3135], ["Ga", 0.3333, 0.6667, 0.3135], ["Ga", 0.3333, 0.1667, 0.3135], ["Ga", 0.5, 0.5, 0.3135], ["Ga", 0.6667, 0.8333, 0.3135], ["Ga", 0.5, 0.0, 0.3135], ["Ga", 0.6667, 0.3333, 0.3135], ["Ga", 0.8333, 0.6667, 0.3135], ["Ga", 0.8333, 0.1667, 0.3135], ["N", 0.1667, 0.6667, 0.3022], ["N", 0.3333, 1.0, 0.3022], ["N", 0.1667, 0.1667, 0.3022], ["N", 0.3333, 0.5, 0.3022], ["N", 0.5, 0.8333, 0.3022], ["N", 0.5, 0.3333, 0.3022], ["N", 0.6667, 0.6667, 0.3022], ["N", 0.8333, 1.0, 0.3022], ["N", 0.6667, 0.1667, 0.3022], ["N", 0.8333, 0.5, 0.3022], ["N", 0.0, 0.8333, 0.3022], ["N", 1.0, 0.3333, 0.3022], ["H", 0.3333, 1.0, 0.2841], ["H", 0.1667, 0.1667, 0.2841], ["H", 0.3333, 0.5, 0.2841], ["H", 0.5, 0.8333, 0.2841], ["H", 0.6667, 0.6667, 0.2841], ["H", 0.6667, 0.1667, 0.2841], ["H", 0.8333, 0.5, 0.2841], ["H", 0.0, 0.8333, 0.2841], ["H", 1.0, 0.3333, 0.2841], ["Ga", 0.0003, 0.4962, 0.9972], ["Ga", 0.1541, 0.8226, 0.9982], ["Ga", 0.0016, 0.0006, 0.9986], ["Ga", 0.1715, 0.3338, 0.0072], ["Ga", 0.3361, 0.6647, 0.9973], ["Ga", 0.3362, 0.1807, 0.9994], ["Ga", 0.5159, 0.4936, 0.0022], ["Ga", 0.671, 0.8307, 0.9984], ["Ga", 0.4955, 0.0016, 0.9971], ["Ga", 0.6699, 0.3494, 0.0046], ["Ga", 0.8158, 0.65, 0.0011], ["Ga", 0.8291, 0.1612, 0.9981], ["N", 0.1681, 0.6618, 0.01], ["N", 0.3255, 0.0002, 0.0091], ["N", 0.1658, 0.1644, 0.0126], ["N", 0.3437, 0.5002, 0.0108], ["N", 0.502, 0.8359, 0.0092], ["N", 0.4987, 0.3281, 0.0149], ["N", 0.6638, 0.6686, 0.0135], ["N", 0.8341, 0.9996, 0.0107], ["N", 0.6658, 0.1723, 0.0099], ["N", 0.845, 0.5026, 0.0131], ["N", 0.9882, 0.8255, 0.0102], ["N", 0.0, 0.3298, 0.0107], ["Ga", 0.1668, 0.6661, 0.0448], ["Ga", 0.3322, 0.9997, 0.0445], ["Ga", 0.1664, 0.1639, 0.047], ["Ga", 0.3371, 0.5033, 0.0464], ["Ga", 0.5008, 0.8341, 0.0445], ["Ga", 0.4988, 0.3321, 0.0482], ["Ga", 0.6671, 0.6684, 0.0471], ["Ga", 0.8334, 0.9994, 0.0452], ["Ga", 0.6658, 0.1659, 0.0453], ["Ga", 0.8364, 0.5017, 0.047], ["Ga", 0.9985, 0.8323, 0.0452], ["Ga", 0.9972, 0.3329, 0.046], ["N", 0.0, 0.5, 0.0574], ["N", 0.1667, 0.8333, 0.0574], ["N", 0.0, 0.0, 0.0574], ["N", 0.1667, 0.3333, 0.0574], ["N", 0.3333, 0.6667, 0.0574], ["N", 0.3333, 0.1667, 0.0574], ["N", 0.5, 0.5, 0.0574], ["N", 0.6667, 0.8333, 0.0574], ["N", 0.5, 0.0, 0.0574], ["N", 0.6667, 0.3333, 0.0574], ["N", 0.8333, 0.6667, 0.0574], ["N", 0.8333, 0.1667, 0.0574], ["Ga", 0.0, 0.5, 0.0922], ["Ga", 0.1667, 0.8333, 0.0922], ["Ga", 0.0, 0.0, 0.0922], ["Ga", 0.1667, 0.3333, 0.0922], ["Ga", 0.3333, 0.6667, 0.0922], ["Ga", 0.3333, 0.1667, 0.0922], ["Ga", 0.5, 0.5, 0.0922], ["Ga", 0.6667, 0.8333, 0.0922], ["Ga", 0.5, 0.0, 0.0922], ["Ga", 0.6667, 0.3333, 0.0922], ["Ga", 0.8333, 0.6667, 0.0922], ["Ga", 0.8333, 0.1667, 0.0922], ["N", 0.1667, 0.6667, 0.1035], ["N", 0.3333, 1.0, 0.1035], ["N", 0.1667, 0.1667, 0.1035], ["N", 0.3333, 0.5, 0.1035], ["N", 0.5, 0.8333, 0.1035], ["N", 0.5, 0.3333, 0.1035], ["N", 0.6667, 0.6667, 0.1035], ["N", 0.8333, 1.0, 0.1035], ["N", 0.6667, 0.1667, 0.1035], ["N", 0.8333, 0.5, 0.1035], ["N", 0.0, 0.8333, 0.1035], ["N", 1.0, 0.3333, 0.1035], ["Ga", 0.1667, 0.6667, 0.1383], ["Ga", 0.3333, 1.0, 0.1383], ["Ga", 0.1667, 0.1667, 0.1383], ["Ga", 0.3333, 0.5, 0.1383], ["Ga", 0.5, 0.8333, 0.1383], ["Ga", 0.5, 0.3333, 0.1383], ["Ga", 0.6667, 0.6667, 0.1383], ["Ga", 0.8333, 1.0, 0.1383], ["Ga", 0.6667, 0.1667, 0.1383], ["Ga", 0.8333, 0.5, 0.1383], ["Ga", 0.0, 0.8333, 0.1383], ["Ga", 1.0, 0.3333, 0.1383], ["N", 0.0, 0.5, 0.1496], ["N", 0.1667, 0.8333, 0.1496], ["N", 0.0, 0.0, 0.1496], ["N", 0.1667, 0.3333, 0.1496], ["N", 0.3333, 0.6667, 0.1496], ["N", 0.3333, 0.1667, 0.1496], ["N", 0.5, 0.5, 0.1496], ["N", 0.6667, 0.8333, 0.1496], ["N", 0.5, 0.0, 0.1496], ["N", 0.6667, 0.3333, 0.1496], ["N", 0.8333, 0.6667, 0.1496], ["N", 0.8333, 0.1667, 0.1496], ["Ga", 0.0, 0.5, 0.1843], ["Ga", 0.1667, 0.8333, 0.1843], ["Ga", 0.0, 0.0, 0.1843], ["Ga", 0.1667, 0.3333, 0.1843], ["Ga", 0.3333, 0.6667, 0.1843], ["Ga", 0.3333, 0.1667, 0.1843], ["Ga", 0.5, 0.5, 0.1843], ["Ga", 0.6667, 0.8333, 0.1843], ["Ga", 0.5, 0.0, 0.1843], ["Ga", 0.6667, 0.3333, 0.1843], ["Ga", 0.8333, 0.6667, 0.1843], ["Ga", 0.8333, 0.1667, 0.1843], ["N", 0.1667, 0.6667, 0.1957], ["N", 0.3333, 1.0, 0.1957], ["N", 0.1667, 0.1667, 0.1957], ["N", 0.3333, 0.5, 0.1957], ["N", 0.5, 0.8333, 0.1957], ["N", 0.5, 0.3333, 0.1957], ["N", 0.6667, 0.6667, 0.1957], ["N", 0.8333, 1.0, 0.1957], ["N", 0.6667, 0.1667, 0.1957], ["N", 0.8333, 0.5, 0.1957], ["N", 0.0, 0.8333, 0.1957], ["N", 1.0, 0.3333, 0.1957], ["H", 0.3333, 1.0, 0.2138], ["H", 0.1667, 0.1667, 0.2138], ["H", 0.3333, 0.5, 0.2138], ["H", 0.5, 0.8333, 0.2138], ["H", 0.6667, 0.6667, 0.2138], ["H", 0.6667, 0.1667, 0.2138], ["H", 0.8333, 0.5, 0.2138], ["H", 0.0, 0.8333, 0.2138], ["H", 1.0, 0.3333, 0.2138], ["Sr", 0.6627, 0.6148, 0.5552], ["Ba", 0.3993, 0.3843, 0.608], ["Sr", 0.2297, 0.0955, 0.8348], ["O", 0.6698, 0.5013, 0.9794], ["Sr", 0.2207, 0.5041, 0.68], ["O", 0.3029, 0.6864, 0.5326], ["Ba", 0.6688, 0.2256, 0.7198], ["O", 0.2555, 0.4683, 0.7662], ["O", 0.8586, 0.7625, 0.5858], ["O", 0.8185, 0.3047, 0.6227], ["Ba", 0.9218, 0.1723, 0.8265], ["O", 0.1988, 0.9385, 0.9143], ["O", 0.1908, 0.0133, 0.5199], ["Ba", 0.996, 0.2196, 0.763], ["O", 0.7158, 0.0532, 0.8586], ["Sr", 0.6468, 0.9465, 0.9405], ["O", 0.6115, 0.2475, 0.6772], ["O", 0.3695, 0.9897, 0.5792], ["Sr", 0.0499, 0.0627, 0.7151], ["Ba", 0.5675, 0.1485, 0.6083], ["Ba", 0.9245, 0.9871, 0.5569], ["O", 0.3593, 0.1622, 0.6317], ["Ba", 0.0886, 0.6388, 0.8426], ["Ba", 0.8571, 0.5249, 0.6013], ["Ba", 0.9361, 0.5907, 0.728], ["O", 0.4589, 0.6038, 0.695], ["O", 0.3419, 0.7669, 0.8645], ["Ba", 0.2915, 0.4043, 0.8077], ["O", 0.23, 0.8022, 0.6354], ["O", 0.4903, 0.9565, 0.7068], ["O", 0.0196, 0.5468, 0.687], ["O", 0.1209, 0.8019, 0.9665], ["O", 0.6876, 0.8309, 0.533], ["Ba", 0.3298, 0.549, 0.8822], ["O", 0.217, 0.2213, 0.5786], ["O", 0.8137, 0.1458, 0.9659], ["O", 0.1465, 0.7831, 0.7544], ["Sr", 0.0796, 0.6661, 0.5488], ["Ba", 0.5832, 0.4703, 0.6797], ["Sr", 0.2852, 0.0287, 0.9522], ["O", 0.8976, 0.0282, 0.913], ["O", 0.331, 0.3538, 0.8558], ["O", 0.3663, 0.2612, 0.9696], ["Ba", 0.5071, 0.8706, 0.5597], ["Ba", 0.9199, 0.8416, 0.9412], ["O", 0.7494, 0.1006, 0.7924], ["Ba", 0.5591, 0.3557, 0.8492], ["O", 0.788, 0.5909, 0.6451], ["Ba", 0.919, 0.8102, 0.8174], ["Ba", 0.6284, 0.8549, 0.6984], ["Sr", 0.39, 0.1742, 0.5535], ["O", 0.0816, 0.5382, 0.5833], ["Sr", 0.2972, 0.9602, 0.7276], ["Sr", 0.261, 0.6292, 0.613], ["Ba", 0.4988, 0.5661, 0.9473], ["O", 0.3992, 0.1003, 0.8643], ["Ba", 0.6803, 0.2883, 0.7848], ["Ba", 0.6001, 0.9357, 0.7607], ["O", 0.5523, 0.7153, 0.912], ["Ba", 0.3659, 0.4014, 0.7321], ["O", 0.4548, 0.211, 0.8121], ["Ba", 0.2399, 0.4477, 0.5545], ["Ba", 0.7562, 0.7886, 0.6215], ["O", 0.1094, 0.1463, 0.8023], ["Ba", 0.0545, 0.2578, 0.9481], ["Ba", 0.1679, 0.1719, 0.6579], ["O", 0.4434, 0.6211, 0.5858], ["O", 0.8711, 0.6731, 0.5315], ["Sr", 0.7633, 0.2616, 0.5516], ["O", 0.6638, 0.4581, 0.7199], ["O", 0.9089, 0.4058, 0.7574], ["O", 0.8215, 0.5787, 0.8346], ["O", 0.4581, 0.4396, 0.5321], ["O", 0.4994, 0.0916, 0.7579], ["O", 0.0107, 0.1763, 0.5188], ["Ba", 0.7403, 0.8631, 0.8775], ["O", 0.0947, 0.4546, 0.8168], ["O", 0.8063, 0.0135, 0.7325], ["Ba", 0.1731, 0.9579, 0.6056], ["O", 0.1721, 0.9741, 0.6898], ["O", 0.7826, 0.0909, 0.575], ["O", 0.4954, 0.0191, 0.9648], ["O", 0.541, 0.0892, 0.5297], ["Ba", 0.9797, 0.2284, 0.6078], ["Ba", 0.0399, 0.7522, 0.6642], ["O", 0.9686, 0.4593, 0.9655], ["O", 0.1713, 0.2895, 0.6985], ["Sr", 0.1248, 0.5808, 0.7769], ["O", 0.2169, 0.133, 0.7442], ["O", 0.6401, 0.1325, 0.9158], ["O", 0.1135, 0.4119, 0.9104], ["O", 0.628, 0.3426, 0.5769], ["O", 0.9678, 0.4427, 0.5297], ["O", 0.0458, 0.0344, 0.9672], ["Sr", 0.2638, 0.0383, 0.7794], ["Ba", 0.1477, 0.0979, 0.8892], ["O", 0.9835, 0.9754, 0.8549], ["Ba", 0.8515, 0.221, 0.8919], ["Ba", 0.4023, 0.0196, 0.6667], ["Ba", 0.1545, 0.638, 0.9386], ["O", 0.1681, 0.8616, 0.8175], ["O", 0.3295, 0.6269, 0.9656], ["Sr", 0.83, 0.3907, 0.6605], ["Sr", 0.4085, 0.9622, 0.8937], ["Ba", 0.4749, 0.9754, 0.8346], ["Ba", 0.6901, 0.2764, 0.9516], ["O", 0.6911, 0.796, 0.9671], ["O", 0.225, 0.421, 0.6369], ["O", 0.9643, 0.0088, 0.6317]]}, "definitions": "The barrier for holes is the channel's valence edge less the insulator's, and that for electrons is the insulator's conduction edge less the channel's. By our own rule, the glass's valence edge passes over one filled level for every 20 anions, which in oxides usually puts it 0.2 to 0.7 eV under the highest, and with nitrogen can put it further. Its conduction edge passes over up to as many empty levels that are spread over fewer than ten atoms.", "run_times": ["r²SCAN and HSE06 on the channel's crystal (4 atoms): 11 s on 16 vCPUs (Intel Xeon).", "melt, quench and vibrations of the glass with PET-MAD, 6 runs (92 atoms): 1,122 to 1,205 s each on 4 vCPUs (AMD EPYC, Intel Xeon).", "r²SCAN relaxation of the glass in the DFT code, 6 runs (92 atoms): 292 to 1,151 s each on 16 vCPUs (AMD EPYC, Intel Xeon).", "levels of the glass in the DFT code, once with HSE06 and twice with dielectric-dependent PBE0, 6 runs (92 atoms): 361 to 1,125 s each on 16 vCPUs (AMD EPYC, Intel Xeon).", "melt and quench of the insulator on the channel with PET-MAD, 10 runs (277 atoms): 1,008 to 3,112 s each on 16 vCPUs (AMD EPYC).", "r²SCAN relaxation of the stack in the DFT code, 10 runs (367 atoms): 576 to 1,759 s each on 16 vCPUs (AMD EPYC, Intel Xeon)."]}